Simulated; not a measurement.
{"formula": "Sr3NiRu2O9", "space_group": "P-3m1", "property": "band gap", "method": {"name": "HSE06, without phonons or spin–orbit coupling", "program": "dft", "known_error": "In our tests on 44 magnetic insulators of 3d metals, HSE06 missed the measured gap, mostly an edge of absorption, by 0.7 eV on average, and was usually too wide."}, "notes": ["Whether the gap is direct is judged in the zone of the magnetic cell, which is twice as large as the crystal's primitive cell and folds its bands.", "An atomic sphere holds only a third to three quarters of a 4d or 5d ion's spin.", "The remaining notes are on the crystal's structure and ground state.", "r²SCAN+U can choose the wrong magnetic order, or give one to a crystal that really has none."], "caution": "Some of these results are doubtful; see the notes after them.", "values": {"band_gap_eV": 2.49, "gap_type": "direct", "least_direct_gap_eV": 2.49, "sizes_of_the_largest_moments_within_atomic_spheres_μB": {"Ni": 1.73, "Ru": 1.57, "O": 0.18}}, "structure": {"cell": {"a": 5.55, "c": 6.813}, "sites": [["Sr", "1a", 0, 0, 0], ["Sr", "2d", "1/3", "2/3", 0.3403], ["Ni", "1b", 0, 0, 0.5], ["Ru", "2d", "1/3", "2/3", 0.8294], ["O", "3e", 0.5, 0, 0], ["O", "6i", 0.1706, 0.8294, 0.6723]], "relaxed_in": "r²SCAN+U (U = 2.4 eV on Ni)", "starting_structure": "a calculated one from the Alexandria database"}, "ground_state": {"method": "r²SCAN+U", "program": "dft", "energy_above_hull_meV_per_atom": 0, "band_gap_eV": 1.2, "magnetic_order": "antiferromagnetic"}, "notes_on_the_results": {"notes": ["HSE06 can hold up moments and open a false gap in a compound of a 4d or 5d metal that is really a metal, as many ruthenates and molybdates are.", "The remaining notes are on the crystal's structure and ground state.", "The ground state leaves out spin–orbit coupling, which is strong on Ru, and can change or remove the moments, and with them the order and any gap."]}, "run_times": {"this_property": ["HSE06 single point with band energies (30 atoms, 36 k-points, bands at 3 k-points, spin-polarised): 2.0 min on 16 vCPUs (AMD EPYC)."]}}